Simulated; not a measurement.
{"formula": "C16H16Br2O4S2", "space_group": "C2/c", "property": "band gap", "method": {"name": "HSE06, without phonons or spin–orbit coupling, but for the values that name the coupling", "program": "dft", "known_error": "In our tests on crystals of molecules or rare-gas atoms, HSE06's gap was 2 to 4.6 eV narrower than our G₀W₀'s and 3.8 narrower than one measured band gap, though 0.3 above one edge of absorption."}, "notes": ["HSE06's band edges were sought on its k-mesh, at points where the ground state's bands lie at or near their edges, and where its own levels pointed to a narrower gap. So a place that symmetry doesn't fix is usually taken from those bands, and is only rough.", "Coordinates of k are in the reciprocal axes of the conventional cell."], "structure": {"cell": {"a": 18.95, "b": 5.696, "c": 16.794, "beta": 112.11}, "sites": [["C", "8f", 0.0389, 0.048, 0.3832], ["C", "8f", 0.0609, 0.1747, 0.9369], ["C", "8f", 0.1368, 0.306, 0.7026], ["C", "8f", 0.1545, 0.127, 0.5779], ["C", "8f", 0.1589, 0.0756, 0.4914], ["C", "8f", 0.1706, 0.09, 0.7218], ["C", "8f", 0.1809, 0.011, 0.1498], ["C", "8f", 0.2366, 0.1245, 0.4886], ["H", "8f", 0.0148, 0.1246, 0.1197], ["H", "8f", 0.0367, 0.0183, 0.3179], ["H", "8f", 0.0397, 0.1738, 0.9892], ["H", "8f", 0.0439, 0.3366, 0.9002], ["H", "8f", 0.1866, 0.007, 0.784], ["H", "8f", 0.2066, 0.1809, 0.1507], ["H", "8f", 0.2231, 0.4995, 0.468], ["H", "8f", 0.2321, 0.0823, 0.4233], ["O", "8f", 0.1006, 0.2071, 0.4263], ["O", "8f", 0.142, 0.1628, 0.9706], ["S", "8f", 0.1172, 0.3861, 0.5978], ["Br", "8f", 0.1132, 0.5039, 0.7782]], "relaxed_in": "r²SCAN+rVV10", "starting_structure": "a measured one from the Crystallography Open Database"}, "values": {"band_gap_eV": 4.64, "gap_type": "indirect, but nearly direct", "valence_top_at": "near k = (0, 0.26, 0)", "conduction_bottom_at": "near k = (0.92, 0.37, 0.08)", "least_direct_gap_eV": 4.66, "least_direct_gap_at": "near k = (0, 0.33, 0)", "band_gap_with_spin_orbit_eV": 4.63}, "ground_state": {"method": "r²SCAN+rVV10", "program": "dft", "energy_above_hull_meV_per_atom": 267, "band_gap_eV": 3.84, "magnetic_order": "none"}, "notes_on_the_results": {"notes": ["The gap with spin–orbit coupling is HSE06's, less the 0.01 eV that the coupling takes from the gap in r²SCAN on this structure."]}, "run_times": {"this_property": ["HSE06 single point with band energies (80 atoms, 12 k-points, bands at 5 k-points): 26 s on 32 vCPUs (AMD EPYC).", "r²SCAN single point, 2 runs (80 atoms): 5 s (16 k-points) and 11 s (54 k-points) on 16 vCPUs (AMD EPYC).", "r²SCAN single point with band energies, 3 runs (80 atoms, 16 k-points): from 13 s (bands at 31 k-points) to 29 s (bands at 38 k-points) on 16 vCPUs, summing to 70 s.", "r²SCAN+SOC single point with band energies (80 atoms, 16 k-points, with a search for the band edges over many further k-points): 23 s on 16 vCPUs (AMD EPYC).", "Together these used 43 vCPU-minutes.", "Of these, the runs added for a study of the band edges with spin–orbit coupling (methods run: r²SCAN, r²SCAN+SOC) used 29 vCPU-minutes.", "A calculation may also rest on runs that weren't added for it."]}}